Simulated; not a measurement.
{"formula": "Ca4Ag3Al", "space_group": "Pmm2", "property": "Bader charges", "method": {"name": "r²SCAN, with Bader's analysis of the density", "program": "our DFT code", "known_error": "In our tests on over 100 crystals, our DFT code's and VASP's mean charges of an element differed by 0.01 e in the median, and by about 0.3 e at most, in perchlorates, where our DFT code's match a calculation with all the electrons."}, "notes": ["Sites are numbered by element in the order of the structure's list, and are given only where an element's atoms differ by 0.05 e or more.", "A Bader charge is not an oxidation state: in a salt it's usually smaller, and in an alloy it also counts how the atoms share the space.", "Our own script averages the atoms' charges, and gives any maximum of the density on a bond between two like atoms of a non-metal or metalloid to those atoms.", "Electrons between the atoms, as in an electride, count as an atom's unless the density has a maximum there."], "structure": {"cell": {"a": 4.081, "b": 4.641, "c": 11.438}, "sites": [["Ca", "1a", 0, 0, 0], ["Ca", "1b", 0, 0.5, 0.2947], ["Ca", "1c", 0.5, 0, 0.5046], ["Ca", "1d", 0.5, 0.5, 0.7883], ["Ag", "1a", 0, 0, 0.7176], ["Ag", "1b", 0, 0.5, 0.5742], ["Ag", "1c", 0.5, 0, 0.2077], ["Al", "1d", 0.5, 0.5, 0.0815]], "relaxed_in": "r²SCAN", "starting_structure": "a calculated one from the Alexandria database"}, "values": {"mean_charges_e": {"Ca": 1.33, "Ag": -1.47, "Al": -0.92}, "charges_of_unlike_sites_e": {"Ag1": -1.3, "Ag2": -1.37, "Ag3": -1.74}, "mean_basin_volumes_Å3": {"Ca": 16.5, "Ag": 38.2, "Al": 36.0}}, "ground_state": {"method": "r²SCAN", "program": "our DFT code", "energy_above_hull_meV_per_atom": 32, "magnetic_order": "none"}, "run_times": {"this_property": ["Our DFT code, r²SCAN single point with Bader charges (8 atoms, 432 k-points): 42 s on 4 vCPUs (AMD EPYC)."]}}